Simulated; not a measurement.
{"formula": "Ag2CrTi2S6", "space_group": "C2/m", "property": "phonon spectrum", "method": {"name": "harmonic phonons by finite displacements in r²SCAN", "program": "Our DFT code for the forces and phonopy 4.13 for the interpolation, with our own scripts for the force constants and sums", "known_error": "In our tests of r²SCAN, 11 of 136 crystals with a measured structure had an imaginary mode, and in 7 crystals whose lowest mode was at 20i to 73i cm⁻¹, VASP's lay within 9 cm⁻¹ of it."}, "notes": ["The zone's boundary is listed only where a wave doubles the cell.", "A negative frequency is an imaginary one.", "Wavevectors q are in the reciprocal axes of the conventional cell. After ≡ comes the shortest equivalent one.", "The remaining notes are on the crystal's structure and ground state.", "r²SCAN can choose the wrong magnetic order, or give one to a crystal that really has none."], "caution": "Some of these results are doubtful; see the notes after them.", "values": {"has_imaginary_modes": null, "highest_frequency_cm-1": 393, "optical_frequencies_at_gamma_cm-1": [-15, -12, 25, 54, 94, 112, 117, 132, 168, 191, 195, 197, 234, 240, 247, 249, 251, 260, 271, 271, 287, 293, 305, 309, 312, 325, 332, 332, 341, 374], "frequencies_at_zone_boundary_cm-1": {"q = (1, 0, 0) ≡ (0, 1, 0)": [-24, -10, 27, 52, 68, 72, 84, 97, 109, 120, 123, 139, 167, 185, 199, 237, 242, 244, 244, 257, 263, 266, 277, 293, 298, 300, 306, 314, 336, 339, 348, 353, 366], "q = (1, 0, 1/2) ≡ (0, 1, 1/2)": [-22, 22, 26, 48, 78, 91, 100, 106, 108, 110, 117, 133, 172, 182, 187, 226, 238, 245, 250, 259, 262, 269, 280, 292, 297, 302, 308, 321, 328, 334, 349, 353, 359], "q = (1/2, 1/2, 1/2)": [-17, 2, 24, 52, 69, 96, 96, 109, 123, 126, 129, 143, 144, 173, 214, 226, 236, 236, 241, 259, 266, 268, 281, 284, 303, 304, 309, 315, 338, 338, 339, 354, 369], "q = (1/2, 1/2, 0)": [-17, 16, 25, 54, 63, 69, 99, 118, 125, 128, 140, 141, 145, 184, 211, 221, 234, 244, 245, 254, 268, 270, 281, 297, 303, 309, 310, 314, 323, 335, 345, 351, 366], "q = (0, 0, 1/2)": [-12, 10, 20, 20, 30, 51, 97, 103, 107, 113, 139, 168, 172, 195, 199, 238, 241, 243, 245, 254, 260, 263, 270, 284, 290, 291, 308, 311, 327, 332, 345, 347, 393]}, "dispersion_cm-1": {"(ζ, 0, 0)": {"ζ = 0": [-15, -12, 0, 0, 0, 25, 54, 94, 112, 117, 132, 168, 191, 195, 197, 234, 240, 247, 249, 251, 260, 271, 271, 287, 293, 305, 309, 312, 325, 331, 332, 341, 374], "ζ = 1/2*": [-17, 19, 23, 54, 59, 85, 95, 97, 119, 128, 140, 145, 181, 181, 194, 227, 232, 236, 248, 263, 266, 269, 289, 289, 299, 303, 313, 319, 323, 331, 342, 351, 372], "ζ = 1": [-24, -10, 27, 52, 68, 72, 84, 97, 109, 120, 123, 139, 167, 185, 199, 237, 242, 244, 244, 257, 263, 266, 277, 293, 298, 300, 306, 314, 336, 339, 348, 353, 366]}, "(0, ζ, 0)": {"ζ = 0": [-15, -12, 0, 0, 0, 25, 54, 94, 112, 117, 132, 168, 191, 195, 197, 234, 240, 247, 249, 251, 260, 271, 271, 287, 293, 305, 309, 312, 325, 331, 332, 341, 374], "ζ = 1/2*": [-22, -9, 24, 28, 53, 57, 85, 95, 101, 118, 136, 146, 150, 195, 216, 235, 244, 246, 246, 252, 263, 272, 277, 284, 290, 303, 305, 315, 336, 338, 345, 345, 364], "ζ = 1": [-24, -10, 27, 52, 68, 72, 84, 97, 109, 120, 123, 139, 167, 185, 199, 237, 242, 244, 244, 257, 263, 266, 277, 293, 298, 300, 306, 314, 336, 339, 348, 353, 366]}, "(0, 0, ζ)": {"ζ = 0": [-15, -12, 0, 0, 0, 25, 54, 94, 112, 117, 132, 168, 191, 195, 197, 234, 240, 247, 249, 251, 260, 271, 271, 287, 293, 305, 309, 312, 325, 331, 332, 341, 374], "ζ = 1/4*": [-14, 5, 13, 16, 27, 52, 63, 98, 110, 116, 136, 168, 183, 196, 197, 232, 242, 246, 247, 250, 261, 269, 271, 285, 292, 299, 306, 311, 326, 332, 341, 342, 384], "ζ = 1/2": [-12, 10, 20, 20, 30, 51, 97, 103, 107, 113, 139, 168, 172, 195, 199, 238, 241, 243, 245, 254, 260, 263, 270, 284, 290, 291, 308, 311, 327, 332, 345, 347, 393]}}, "density_of_states": {"bin_width_cm-1": 20, "percent_of_modes": [3, 4, 4, 3, 5, 6, 7, 3, 2, 3, 2, 6, 9, 8, 8, 8, 7, 6, 3, 0], "percent_imaginary": 3.6}, "mean_frequency_cm-1": null, "zero_point_energy_meV_per_atom": null, "vibrational_entropy_J_per_K_mol_atoms": null, "isochoric_heat_capacity_J_per_K_mol_atoms": null}, "structure": {"cell": {"a": 5.996, "b": 10.659, "c": 8.139, "beta": 125.48}, "sites": [["Ag", "4g", 0, 0.1456, 0], ["Cr", "2c", 0, 0, 0.5], ["Ti", "4h", 0, 0.3506, 0.5], ["S", "4i", 0.498, 0, 0.72], ["S", "8j", 0.0005, 0.1652, 0.3007]], "relaxed_in": "r²SCAN", "starting_structure": "a calculated one from the Alexandria database"}, "ground_state": {"method": "r²SCAN", "program": "our DFT code", "energy_above_hull_meV_per_atom": 39, "magnetic_order": "antiferromagnetic"}, "notes_on_the_results": {"notes": ["The force constants are from frozen waves at 6 distinct wavevectors, on a superlattice that is at least 11 Å across. The softest waves were calculated again with more k-points. One more wave was calculated, where the interpolation was imaginary. 2 further waves were calculated apart, and the interpolation doesn't use them.", "With so small a gap the electrons are smeared by 0.15 eV, as a metal's are, which can put some of them across it.", "The band gap in r²SCAN is too small for Born charges, so the LO–TO splitting is left out near Γ, and the top of each band of modes may be too low. So may the highest frequency, and any gap between the bands may be too wide or not be real.", "It isn't settled whether any mode is imaginary. The lowest calculated mode is 24i cm⁻¹ at the zone-boundary point q = (1, 0, 0) ≡ (0, 1, 0). That mode's stiffness is within the calculation's noise of zero. It has 99% of its kinetic energy on Ag. Ag moves furthest.", "The sums over the modes don't count as values, since they need every mode to be real, which is in doubt. With every imaginary mode, which is 3.6% of all, taken as a real one of the same size, the sums over the zone give a mean frequency of 205 cm⁻¹, a zero-point energy of 38.1 meV per atom, and at 298 K an entropy of 33.2 and a heat capacity of 22.6 J/(K·mol of atoms).", "The forces are those of its calculated antiferromagnetic order at 0 K.", "The dispersion's lines are in the reciprocal axes of the conventional cell, and run from Γ up to the wave that doubles the primitive cell. A point with * is interpolated, which is least sure for the lowest branches, and can make a real mode imaginary. Here the interpolation may well make the lowest modes too soft. Without the LO–TO splitting, its longitudinal modes may be too low at ζ = 0, and any interpolated point is less sure.", "The remaining notes are on the crystal's structure and ground state.", "The crystal's relaxation moved far from the starting structure.", "Calculated moments can open a gap as narrow as this crystal's in one that is really a metal, as r²SCAN's do in TaSe₂, though a real gap may also be wider."]}, "run_times": {"this_property": ["Our DFT code, r²SCAN single point, 299 runs (spin-polarised): from 50 s (22 atoms, 168 k-points) to 32 min (66 atoms, 120 k-points) on 16 vCPUs, summing to 48 h.", "phonopy, phonon spectrum and thermal properties from given force constants (11 atoms): 3 s on 4 vCPUs (AMD EPYC).", "phonopy, phonon density of states from given force constants (11 atoms): 2 s on 4 vCPUs (AMD EPYC).", "phonopy, phonon dispersion from given force constants (11 atoms): 1 s on 4 vCPUs (AMD EPYC).", "Together these used 769 vCPU-hours."]}}